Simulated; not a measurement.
{"fragment": "RuO(cymene)", "formula": "RuC10H14O", "abbreviations": {"cymene": "p-cymene, C10H14"}, "face": "Ru(0001)", "about": "Part of a network of reactions for the thermal atomic layer deposition of Ru on itself. The slab was cut from the crystal at rev-vdW-DF2's lattice (a = 2.711, c = 4.276 Å), and is 6.4 Å thick, with its lowest 50% of atoms held. In rev-vdW-DF2's tests of this slab with Cl, CO and an adatom, a finer k-mesh than the energies' moved an energy of adsorption by up to 0.01 eV (0.5%), a wider cell (where the site was the same) by 0.01 eV (0.6%), and more held layers by 0.07 eV (3.3%), where the percentages are of those energies' mean size.", "method": "Plane-wave PAW DFT. rev-vdW-DF2 made the structures and vibrations, from starts that learned potentials proposed, and r²SCAN+rVV10, optB88-vdW and RPBE are single points on those structures. optB88-vdW is close kin to rev-vdW-DF2, so their agreement shows little, and RPBE has no dispersion, so it binds large fragments too weakly. A star marks what is adsorbed. Each fragment is alone in its cell on a clean face, where a film that grows is crowded and rough. Energies are electronic, with no zero-point energy unless they say so. The slab is Ru100, with its lowest 50 atoms held, in a cell of 1.59 nm² by 25 Å, with a dipole correction. Its k-mesh is 2×2 shifted for structures and 3×3 shifted for energies, which are extrapolated from a Gaussian smearing of 0.2 eV. Each energy had a search for lower electronic states. rev-vdW-DF2's also tested for a magnet, and the other methods have spin only where it found one. Free molecules and solids were relaxed in rev-vdW-DF2 too, in cells and meshes of their own, and each method has one cutoff for them and the slab. Atoms count as bonded within 1.22 times the sum of their covalent radii plus 0.1 Å, and hollows of different stacking aren't told apart. Wavenumbers are with the slab held still, so by the reduced mass the stretch of a bond to one of its atoms is too low, by up to about half where that atom is much the lighter.", "search": "The learned potential PET-MAD relaxed 64 starts, which were made by docking it at random sites. It then tried 32 changes to the lowest. Another learned potential relaxed 96 more starts. DFT relaxed 4 of the proposed structures.", "known_errors": ["Against 9 binding energies of H, O and small molecules on Ru, Rh and Ir, derived from measurements, the mean absolute error was 0.33 eV (29% of the mean size) in rev-vdW-DF2, 0.49 (43%) in r²SCAN+rVV10, 0.33 (29%) in optB88-vdW and 0.29 (25%) in RPBE. In rev-vdW-DF2, all of them were too strong. RPBE's error is mostly that of NH₃ and two alkanes, which it binds too weakly or not at all. In rev-vdW-DF2, 7 differences between them of over 0.2 eV (0.61 on average) were 25% off, and 100% had the right sign. So rev-vdW-DF2 missed our pass mark (0.2 eV and 25%, with differences under 50% off and 85% right in sign). Trends between faces are barely tested. No measured case had a halogen, a precursor or a large ligand, or was on Mo or a compound.", "In all 26 whole reactions that were checked against tabulated enthalpies (of metal halides, carbonyls and RuO₄), all four methods put the way from the gaseous precursor to the film too far uphill, by a mean 1.6 to 1.9 eV a molecule (47% to 57% of the mean size). Their spread doesn't show this error, and how it's shared among the steps is unknown.", "A random 75 early fragments were searched again, about three times as hard and from another seed. In rev-vdW-DF2 that found a state over 0.1 eV lower (3% of a mean formation energy) in 6 of them, by at most 0.8 eV. The larger ones among them had had about 50 to 65 starts on PET-MAD, where later ones have 112."], "first_starts_that_became_something_else_on_PET-MAD": {"Ru(cyclo[C(CH(CH3)2)CHCHC(CH3)CHOCH])*": 2, "Ru(cyclo[C(CH(CH3)2)C(CH3)CH(CH)CH(CH)])* + O*": 1, "Ru(cyclo[C(CH(CH3)2)CHCHC(CH3)CHCHO])*": 1}, "formation_energy_eV": {"reaction": "Ru(solid) + 10 CH4(g) + H2O(g) → RuO(cymene)* + 14 H2(g)", "rev-vdW-DF2": 7.42, "r²SCAN+rVV10": 8.24, "optB88-vdW": 7.22, "RPBE": 10.71, "range": "3.49 eV, 42% of their mean size (1.02 eV without RPBE)", "signs": "agree"}, "in_rev-vdW-DF2": {"bonded": "Ru to 3 Ru; O to 3 Ru", "bonds_to_the_slab_Å": {"Ru1–Ru(s)": [2.62, 2.77, 2.77], "O26–Ru(s)": [2.03, 2.03, 2.08]}, "own_bonds_Å": {"Ru1–C6": 2.25, "C2–C6": 1.5, "Ru1–C7": 2.2, "C6–C7": 1.43, "Ru1–C9": 2.21, "C7–C9": 1.42, "Ru1–C11": 2.24, "C9–C11": 1.43, "C11–C12": 1.51, "C12–C14": 1.52, "C12–C18": 1.54, "Ru1–C22": 2.22, "C11–C22": 1.43, "Ru1–C24": 2.24, "C6–C24": 1.42, "C22–C24": 1.43, "Ru1–O26": 2.03}, "bader_charge_e": -0.38, "bader_charges_e": {"Ru1": 0.55, "C2": 0.04, "C6": -0.04, "C7": -0.09, "C9": -0.1, "C11": -0.05, "C12": 0.07, "C14": 0.01, "C18": 0.03, "C22": -0.09, "C24": -0.08, "O26": -0.93}, "work_function_eV": {"clean": 5.29, "with_it": 4.2}, "d_band_centre_of_the_bonded_atoms_when_clean_eV": -1.46, "largest_move_of_a_slab_atom_Å": 0.12, "wavenumbers_cm-1": "33 36 51 58 79 99 119 134 154 182 198 220 249 281 300 331 349 362 365 397 423 425 435 483 495 544 613 643 676 791 830 859 874 901 906 914 945 969 986 1013 1038 1073 1103 1119 1139 1185 1196 1260 1264 1298 1340 1352 1365 1367 1371 1422 1428 1430 1433 1446 1449 1458 1467 1504 2759 2915 2932 2935 2977 2994 3001 3005 3015 3024 3052 3068 3076 3105", "poses_and_their_eV_above_it_on_the_structures_mesh": [["Ru to 3 Ru; O to 3 Ru", 0.0], ["Ru to 3 Ru; O to 2 Ru", 0.11], ["Ru to 3 Ru; O to 3 Ru", 0.13]], "structure_Å": "Ru1 0.00 0.00 2.25; C2 2.89 -0.24 4.06; H3 3.25 -0.62 5.03; H4 3.16 0.82 3.98; H5 3.42 -0.79 3.27; C6 1.41 -0.44 3.96; C7 0.86 -1.65 3.42; H8 1.54 -2.42 3.04; C9 -0.54 -1.85 3.33; H10 -0.92 -2.77 2.88; C11 -1.47 -0.83 3.73; C12 -2.95 -1.08 3.58; H13 -3.08 -1.53 2.56; C14 -3.81 0.17 3.64; H15 -3.80 0.62 4.65; H16 -4.85 -0.07 3.40; H17 -3.47 0.94 2.92; C18 -3.42 -2.14 4.59; H19 -4.48 -2.38 4.41; H20 -3.32 -1.76 5.62; H21 -2.84 -3.07 4.51; C22 -0.92 0.38 4.23; H23 -1.59 1.21 4.47; C24 0.49 0.56 4.36; H25 0.87 1.53 4.69; O26 0.00 1.79 1.28; Ru(s) -0.01 -1.36 0.01; Ru(s) -1.42 0.97 0.08; Ru(s) 1.42 0.97 0.09; Ru(s) -0.01 3.46 0.06"}, "run_times": ["a search for a fragment's poses with the learned potential PET-MAD (126 atoms): 431 s on 16 vCPUs (AMD EPYC).", "relaxations with a learned potential, and not DFT (126 atoms): 25 s on one shared H100.", "rev-vdW-DF2 relaxation of a slab, 5 runs (100 to 126 atoms): 82 to 861 s each on 16 vCPUs (AMD EPYC).", "rev-vdW-DF2 single point on a slab, with a search for lower electronic states, 3 runs (100 to 126 atoms): 47 to 779 s each on 16 vCPUs (AMD EPYC).", "r²SCAN+rVV10 single point on a slab, with a search for lower electronic states, 2 runs (100 to 126 atoms): 266 to 345 s each on 16 vCPUs (AMD EPYC).", "optB88-vdW single point on a slab, with a search for lower electronic states, 2 runs (100 to 126 atoms): 78 to 118 s each on 16 vCPUs (AMD EPYC).", "RPBE single point on a slab, with a search for lower electronic states, 2 runs (100 to 126 atoms): 54 to 85 s each on 16 vCPUs (AMD EPYC).", "rev-vdW-DF2 force constants of an adsorbate by finite differences in the DFT code, 5 runs (126 atoms): 938 to 1,461 s each on 16 vCPUs (AMD EPYC)."]}